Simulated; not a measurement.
{"formula": "KNaSn2I6", "space_group": "R3", "property": "orbital make-up of the electronic states", "method": {"name": "r²SCAN+rVV10, with Löwdin's projections of the states", "program": "our DFT code", "known_error": "In our tests on 61 crystals, our DFT code and VASP agreed within 0.05 eV on a centre and 1 point on a share nine times in ten, but another choice of orbitals often changes a share by 10 to 60% of itself, and typically moves a centre by 0.1 eV, or by 0.3 for an early metal's d and 0.7 for a metal's p."}, "notes": ["Our DFT code projects the states on free atoms' orbitals, made orthogonal by Löwdin's method, and our own script averages over energy, so counts and shares are approximate.", "A shell's centre is the mean energy of the middle 80% of its filled states, over all its element's atoms, and its marks are the means around their 10% and 90% points. Its count includes its share of the bonds, so a formally empty shell has one too.", "Energies are from the valence-band top, and states are counted down to −17 eV. A shell may have gaps between its marks, so its centre is a mean and needn't be a level. Weight in a distant band can pull a mark far out, and the centre too.", "The shares of the highest filled and the lowest empty state are means over any states that are degenerate with them. Those within 0.3 eV can differ, since a flatter band nearby can outweigh that state.", "The rest of the states lies in shells that aren't named, such as most elements' outer s, or in no orbital, as between the atoms. Most metals' empty p shells aren't projected on, so their neighbours' counts and shares take in part of that weight.", "These states are calculated without spin–orbit coupling, which would split I 5p and Sn 5p.", "The remaining notes are on the crystal's structure and ground state.", "The gap of a halide in r²SCAN+rVV10 is typically 25 to 35% too narrow, by our tests.", "With spin–orbit coupling a gap in r²SCAN+rVV10 is usually too narrow, so it needn't be nearer the real one than the gap without."], "values": {"filled_shells": {"K 3p": {"electrons_per_atom": 6.0, "centre_eV": -14.02, "lower_mark_eV": -14.0, "upper_mark_eV": -13.8}, "Sn 5s": {"electrons_per_atom": 1.9, "centre_eV": -6.09, "lower_mark_eV": -8.7, "upper_mark_eV": -1.0}, "Sn 5p": {"electrons_per_atom": 1.7, "centre_eV": null, "lower_mark_eV": null, "upper_mark_eV": -2.3}, "I 5p": {"electrons_per_atom": 5.4, "centre_eV": -2.51, "lower_mark_eV": -4.0, "upper_mark_eV": -1.5}}, "shares_within_0.3_eV_of_the_valence_band_top_percent": {"I 5p": 63, "Sn 5s": 30, "Sn 5p": 5, "the rest": 2}, "shares_within_0.3_eV_of_the_conduction_band_bottom_percent": {"Sn 5p": 75, "I 5p": 11, "the rest": 13}, "shares_of_the_highest_filled_state_percent": {"I 5p": 66, "Sn 5s": 33, "the rest": 1}, "shares_of_the_lowest_empty_state_percent": {"Sn 5p": 79, "I 5p": 10, "the rest": 11}}, "structure": {"cell": {"a": 8.119, "c": 21.912}, "sites": [["K", "3a", 0, 0, 0], ["Na", "3a", 0, 0, 0.4917], ["Sn", "3a", 0, 0, 0.2991], ["Sn", "3a", 0, 0, 0.8048], ["I", "9b", 0.0016, 0.3505, 0.5586], ["I", "9b", 0.0094, 0.6199, 0.0617]], "relaxed_in": "r²SCAN+rVV10", "starting_structure": "a calculated one from the Alexandria database"}, "ground_state": {"method": "r²SCAN+rVV10", "program": "our DFT code", "energy_above_hull_meV_per_atom": 37, "magnetic_order": "none"}, "notes_on_the_results": {"notes": ["Part of Sn 5p lies far down, among the s bands, which pull its lower mark down to −12.1 eV, and can pull its centre too, which comes out at −4.35 eV, so neither is given as a value.", "The highest energy at which K 3p holds most of the states is −14.00 eV, and the next band begins 0.70 eV above that."]}, "run_times": {"this_property": ["Our DFT code, r²SCAN+rVV10 single point with density of states (10 atoms, 4×4×4 k-mesh, 9×9×9 k-mesh for the density of states): 39 s on 16 vCPUs (AMD EPYC)."]}}